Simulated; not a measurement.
{"formula": "Fe2Co3Ge", "space_group": "P-3m1", "property": "orbital make-up of the electronic states", "method": {"name": "r²SCAN, with Löwdin's projections of the states", "program": "our DFT code", "known_error": "In our tests on 61 crystals, our DFT code and VASP agreed within 0.05 eV on a centre and 1 point on a share nine times in ten, but another choice of orbitals often changes a share by 10 to 60% of itself, and typically moves a centre by 0.1 eV, or by 0.3 for an early metal's d and 0.7 for a metal's p."}, "notes": ["Our DFT code projects the states on free atoms' orbitals, made orthogonal by Löwdin's method, and our own script averages over energy, so counts and shares are approximate.", "A shell's centre is the mean energy of the middle 80% of its filled states, over all its element's atoms, and its marks are the means around their 10% and 90% points. Its count includes its share of the bonds, so a formally empty shell has one too.", "Energies are from the Fermi level, and states are counted down to −12 eV, or −17 for Ge 4s and Ge 4p. A shell may have gaps between its marks, so its centre is a mean and needn't be a level. Weight in a distant band can pull a mark far out, and the centre too.", "Densities of states are of both spins, and are converged to about 5%, except beside narrow peaks and in dips. Those at the Fermi level are averaged over about 0.1 eV, so beside a steep edge they take in its tail.", "The rest of the states lies in shells that aren't named, such as most elements' outer s, or in no orbital, as between the atoms. Most metals' empty p shells aren't projected on, so their neighbours' counts and shares take in part of that weight.", "The remaining notes are on the crystal's structure and ground state.", "r²SCAN puts the magnetic metals Cr, Fe and Co too low in energy beside many of their compounds, so one that has been made can seem unstable, most of all where that element is among its competing phases.", "r²SCAN can give a metal moments that are too large, or that the real one lacks, and can choose the wrong order."], "structure": {"cell": {"a": 4.026, "c": 4.959}, "sites": [["Fe", "2d", "1/3", "2/3", 0.1686], ["Co", "1a", 0, 0, 0], ["Co", "2d", "1/3", "2/3", 0.673], ["Ge", "1b", 0, 0, 0.5]], "relaxed_in": "r²SCAN", "starting_structure": "a calculated one from the Alexandria database"}, "values": {"filled_shells": {"Fe 3d": {"electrons_per_atom": 6.6, "centre_eV": -3.76, "lower_mark_eV": -5.7, "upper_mark_eV": -2.0}, "Co 3d": {"electrons_per_atom": 7.9, "centre_eV": -2.86, "lower_mark_eV": -5.0, "upper_mark_eV": -1.3}, "Ge 4s": {"electrons_per_atom": 1.5, "centre_eV": -10.32, "lower_mark_eV": -11.9, "upper_mark_eV": -4.4}, "Ge 4p": {"electrons_per_atom": 3.4, "centre_eV": -5.0, "lower_mark_eV": -7.4, "upper_mark_eV": -1.5}}, "states_at_the_fermi_level_per_eV_per_atom": 0.17, "mean_states_per_eV_per_atom_in_ranges_from_the_fermi_level": {"−1.5 to 0 eV": 0.52, "−0.3 to 0 eV": 0.16, "0 to 0.3 eV": 0.31, "0 to 1.5 eV": 1.06}, "shares_at_the_fermi_level_percent": {"Co 3d": 28, "Ge 4p": 22, "Fe 3d": 21, "Ge 4s": 3, "the rest": 26}, "states_at_the_fermi_level_per_eV_per_atom_of_its_element": {"Fe 3d": 0.11, "Co 3d": 0.095, "Ge 4s": 0.033, "Ge 4p": 0.22}}, "ground_state": {"method": "r²SCAN", "program": "our DFT code", "energy_above_hull_meV_per_atom": 5, "magnetic_order": "ferromagnetic"}, "notes_on_the_results": {"notes": ["Within 1.5 eV of the Fermi level the density of states, per eV and atom and averaged over about 0.1 eV, is highest (1.83) at +1.15 eV. Within 1.5 eV of the Fermi level it is lowest (0.16) at −0.10 eV."]}, "run_times": {"this_property": ["Our DFT code, r²SCAN single point with density of states (6 atoms, 700 k-points, 4,693-point k-mesh for the density of states, spin-polarised): 20 s on 16 vCPUs (AMD EPYC)."]}}